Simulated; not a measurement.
{"fragment": "Mo(HBr)NBr2", "formula": "MoHNBr3", "face": "β-Mo₂N(001)", "about": "Part of a network of reactions for the thermal atomic layer deposition of Mo2N on itself. The slab was cut from the crystal at rev-vdW-DF2's lattice (a = 4.244, c = 7.987 Å), and is 10.3 Å thick, with its lowest 67% of atoms held and Mo and N outermost. In rev-vdW-DF2 it had the lowest surface energy of 12 endings with the film's own formula, of 8 low-index faces that aren't polar, each in its smallest cell. In rev-vdW-DF2's tests of this slab with Cl, CO and an adatom, a finer k-mesh than the energies' moved an energy of adsorption by up to 0.03 eV (1.3%), a wider cell (where the site was the same) by 0.01 eV (0.4%), and more held layers by 0.01 eV (0.6%), where the percentages are of those energies' mean size. In rev-vdW-DF2 3.5% of the bulk crystal's phonon modes are imaginary, down to 125i cm⁻¹, so it may distort, though this slab didn't. By that functional's static energies this ending would take up more N wherever the film is stable, so a lone fragment here binds to a face that would probably be partly covered. Vibrations are taken on a rigid slab, so by the reduced mass the stretch of a bond to one of its N, other than H's, can be a quarter or more too low. The film is taken to be this form of the crystal, though it may grow in another, or be amorphous.", "method": "Plane-wave PAW DFT. rev-vdW-DF2 made the structures and vibrations, from starts that learned potentials proposed, and r²SCAN+rVV10, optB88-vdW and RPBE are single points on those structures. optB88-vdW is close kin to rev-vdW-DF2, so their agreement shows little, and RPBE has no dispersion, so it binds large fragments too weakly. A star marks what is adsorbed. Each fragment is alone in its cell on a clean face, where a film that grows is crowded and rough. Energies are electronic, with no zero-point energy unless they say so. The slab is Mo72N36, with its lowest 72 atoms held, in a cell of 1.08 nm² by 27.5 Å, with a dipole correction. Its k-mesh is 2×2 shifted for structures and 3×3 shifted for energies, which are extrapolated from a Gaussian smearing of 0.2 eV. Each energy had a search for lower electronic states. rev-vdW-DF2's also tested for a magnet, and the other methods have spin only where it found one. Free molecules and solids were relaxed in rev-vdW-DF2 too, in cells and meshes of their own, and each method has one cutoff for them and the slab. Atoms count as bonded within 1.22 times the sum of their covalent radii plus 0.1 Å, and hollows of different stacking aren't told apart. Wavenumbers are with the slab held still, so by the reduced mass the stretch of a bond to one of its atoms is too low, by up to about half where that atom is much the lighter.", "search": "The learned potential PET-MAD relaxed 112 starts, which were made by docking it at random sites. It then tried 96 changes to the lowest. Another learned potential relaxed 144 more starts. DFT relaxed 5 of the proposed structures.", "known_errors": ["Against 9 binding energies of H, O and small molecules on Ru, Rh and Ir, derived from measurements, the mean absolute error was 0.33 eV (29% of the mean size) in rev-vdW-DF2, 0.49 (43%) in r²SCAN+rVV10, 0.33 (29%) in optB88-vdW and 0.29 (25%) in RPBE. In rev-vdW-DF2, all of them were too strong. RPBE's error is mostly that of NH₃ and two alkanes, which it binds too weakly or not at all. In rev-vdW-DF2, 7 differences between them of over 0.2 eV (0.61 on average) were 25% off, and 100% had the right sign. So rev-vdW-DF2 missed our pass mark (0.2 eV and 25%, with differences under 50% off and 85% right in sign). Trends between faces are barely tested. No measured case had a halogen, a precursor or a large ligand, or was on Mo or a compound.", "In all 26 whole reactions that were checked against tabulated enthalpies (of metal halides, carbonyls and RuO₄), all four methods put the way from the gaseous precursor to the film too far uphill, by a mean 1.6 to 1.9 eV a molecule (47% to 57% of the mean size). Their spread doesn't show this error, and how it's shared among the steps is unknown.", "A random 75 early fragments were searched again, about three times as hard and from another seed. In rev-vdW-DF2 that found a state over 0.1 eV lower (3% of a mean formation energy) in 6 of them, by at most 0.8 eV. The larger ones among them had had about 50 to 65 starts on PET-MAD, where later ones have 112."], "first_starts_that_became_something_else_on_PET-MAD": {"MoNBr2* + Br* + H*": 38, "MoNBr3* + H*": 28, "Mo(HBr)NBr* + Br*": 13, "Mo(NH)Br2* + Br*": 5, "others": 15}, "formation_energy_eV": {"reaction": "Mo(solid) + 3 HBr(g) + NH3(g) → Mo(HBr)NBr2* + 2.5 H2(g)", "rev-vdW-DF2": -3.7, "r²SCAN+rVV10": -4.06, "optB88-vdW": -3.97, "RPBE": -1.87, "range": "2.19 eV, 64% of their mean size (0.36 eV without RPBE)", "signs": "agree"}, "in_rev-vdW-DF2": {"bonded": "Mo to 4 Mo; Br to 1 Mo (×3); N to 1 Mo", "bonds_to_the_slab_Å": {"Mo1–Mo(s)": [2.71, 2.86, 2.92, 3.22], "Br2–Mo(s)": [2.8], "Br4–Mo(s)": [2.66], "Br5–Mo(s)": [2.72], "N6–Mo(s)": [2.06]}, "own_bonds_Å": {"Br2–H3": 1.52, "Mo1–Br4": 2.57, "Mo1–Br5": 2.62, "Mo1–N6": 1.72}, "bader_charge_e": -0.94, "bader_charges_e": {"Mo1": 1.03, "Br2": -0.26, "H3": 0.2, "Br4": -0.51, "Br5": -0.48, "N6": -0.92}, "work_function_eV": {"clean": 4.15, "with_it": 4.16}, "d_band_centre_of_the_bonded_atoms_when_clean_eV": -0.3, "largest_move_of_a_slab_atom_Å": 0.14, "wavenumbers_cm-1": "36 50 65 69 83 92 103 120 126 145 173 228 297 406 430 565 885 1655", "poses_and_their_eV_above_it_on_the_structures_mesh": [["Mo to 4 Mo; Br to 1 Mo (×3); N to 1 Mo", 0.0], ["Mo to 4 Mo; Br to 1 Mo (×2); N to 1 Mo", 0.15]], "structure_Å": "Mo1 0.00 0.00 1.79; Br2 -2.43 -2.08 2.43; H3 -2.58 -0.59 2.69; Br4 1.44 -2.04 2.42; Br5 -2.07 1.44 2.48; N6 1.20 1.23 1.78; Mo(s) -1.79 -1.71 -0.26; Mo(s) 1.21 1.26 -0.27; Mo(s) -1.73 1.24 -0.20; Mo(s) 1.17 -1.69 -0.20"}, "doubts": ["Some of these results are doubtful; see the notes after them."], "notes_on_the_results": {"doubts": ["It is 0.15 eV higher in rev-vdW-DF2 in the lowest pose found with no bond past the usual limit.", "In DFT 3 of its 5 starts didn't stay whole, and the lowest of those became MoNBr3* + H*, so this minimum may be a high and short-lived one, whose energy is no guide to how strongly the face binds it."]}, "run_times": ["a search for a fragment's poses with the learned potential PET-MAD (114 atoms): 1,340 s on 16 vCPUs (AMD EPYC).", "relaxations with a learned potential, and not DFT (114 atoms): 15 s on one shared H100.", "rev-vdW-DF2 relaxation of a slab, 6 runs (108 to 114 atoms): 56 to 945 s each on 16 vCPUs (AMD EPYC, Intel Xeon).", "rev-vdW-DF2 single point on a slab, with a search for lower electronic states, 3 runs (108 to 114 atoms): 31 to 1,487 s each on 16 vCPUs (AMD EPYC, Intel Xeon).", "r²SCAN+rVV10 single point on a slab, with a search for lower electronic states, 2 runs (108 to 114 atoms): 227 to 509 s each on 16 vCPUs (AMD EPYC, Intel Xeon).", "optB88-vdW single point on a slab, with a search for lower electronic states, 2 runs (108 to 114 atoms): 95 to 152 s each on 16 vCPUs (Intel Xeon).", "RPBE single point on a slab, with a search for lower electronic states, 2 runs (108 to 114 atoms): 122 to 221 s each on 16 vCPUs (Intel Xeon).", "rev-vdW-DF2 force constants of an adsorbate by finite differences in the DFT code (114 atoms): 1,267 s on 16 vCPUs (Intel Xeon)."]}